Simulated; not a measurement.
{"material": "Cmcm ZrGe₂(010) on P4/mmm FePt(001)", "family": "joints between two conductors", "design": {"substrate": "FePt", "film": "ZrGe2", "fit": 1}, "method": "One abrupt interface between two stoichiometric slabs in vacuum, at 0 K, with the film strained to the substrate. Indices are on the axes of each space group's standard setting. Each crystal was relaxed beforehand in r²SCAN+rVV10 in VASP. The learned potential PET-MAD ranked its faces and endings, and with D3 chose the arrangement, and but for magnetic metals and some other magnets set the film's thinning and inner displacements and each slab's far face, which DFT holds as they are. r²SCAN+rVV10 in our DFT code (PAW, 480 eV, dipole correction) relaxed up to 6 Å on each side of the interface, and the same atoms of each slab alone, for up to three pairs of endings. The values are those of the pair with the highest work of separation less the cost of its two cuts, which is the potential's less what the bare slabs gain in DFT.", "check_against_measurements": {"summary": "The works were compared with published values for 30 pairs. The 6 pairs of solid elements, whose values rest on estimated surface energies, were 0.27 J/m² off (root mean square), but the 24 of a metal on a carbide, nitride or boride, mostly measured as liquid drops and then raised by 28% (the median by which the solid metals' calculated surface energies exceed their liquids' measured surface tensions), were 1.3 J/m² too high on average, and their differences hardly beat predicting none (1.15 against 1.26 J/m²). The work functions of 41 faces, nearly all of elements, were 0.31 eV off, and 0.11 eV too low on average. Works between other compounds, and the distance, are unchecked. About a fifth of the library was added after this comparison: most of its magnets, ordered alloys and semimetals, every crystal of over 24 atoms, and those with Pr, Nd or a noble gas.", "properties": {"work of separation": {"bar": "missed, with an error in a change of 1.18 J/m², against a bar of 0.45 and 1.44 for predicting no change", "least_change_taken_as_resolved": "1.45 J/m²"}, "contact potential": {"bar": "missed, with an error in a change of 0.41 eV, against a bar of 0.30 and 0.82 for predicting no change", "least_change_taken_as_resolved": "0.45 eV"}}}, "warnings": ["Nothing tests how far the two crystals would react in time, or whether this interface could be grown. Other faces, endings or oxygen contents can give very different values."], "substrate": {"formula": "FePt", "space_group": "P4/mmm", "lattice_lengths_A": [2.727, 2.727, 3.709], "face": "(001)", "cells_in_the_ending": 1, "outer_planes_before_relaxing": "Fe, Pt at 1.9 Å", "on_the_relaxed_bare_face": "each element's outermost atom lies at a depth of 0.0 Å for Fe and 1.8 Å for Pt", "bare_work_function_eV": 4.52}, "film": {"formula": "ZrGe2", "space_group": "Cmcm", "lattice_lengths_A": [3.81, 15.131, 3.762], "face": "(010)", "cells_in_the_ending": 1, "outer_planes_before_relaxing": "Ge, Zr at 0.7 Å, Ge₂ at 2.9 Å", "on_the_relaxed_bare_face": "each element's outermost atom lies at a depth of 0.0 Å for Ge and 0.5 Å for Zr", "note": "The lattice lengths are the unstrained crystal's, and the bare levels the strained film's.", "bare_work_function_eV": 4.29}, "fit": "1 cell of ZrGe₂(010) on 2 of FePt(001), with [100] along [110], in 14.9 Å² and 28 atoms; the film is strained by +2.5% and +1.2% in the plane and −1.2% along its normal", "values": {"work_of_separation_J_per_m2": 4.48, "shortest_distance_across_A": 2.54, "contact_potential_eV": -0.24}, "standard_errors": {}, "definitions": {"work_of_separation_J_per_m2": "The energy to part the interface into two relaxed slabs, with the film still strained.", "shortest_distance_across_A": "The shortest distance between an atom of the substrate and one of the film.", "contact_potential_eV": "The film's work function less the substrate's, on the bare faces that join."}, "search": ["the learned potential PET-MAD, with D3's dispersion, relaxed 48 placings of 6 pairs of endings, and has a work of separation of 6.00 J/m² for this one", "FePt ends, before relaxing and in one cell of its face, in Fe, Pt at 1.9 Å", "ZrGe₂ ends, before relaxing and in one cell of its face, in Ge, Zr at 0.7 Å, Ge₂ at 2.9 Å", "the potential has no spin, and was given Cr in place of Fe", "in the search, ferromagnetic FePt kept its bulk's structure throughout"], "other_endings": ["in the same DFT with ZrGe₂ ending in Ge₂, Zr at 2.2 Å, Ge at 2.9 Å, which ranks 0.41 J/m² behind: contact potential +0.73 eV and work of separation 4.02 J/m², with a bare work function of 5.25 eV for ZrGe₂ and Ge–Fe nearest across (its joined cell's furthest atom, of Fe, moved 0.06 Å)", "in the same DFT with ZrGe₂ ending in Zr, Ge at 0.7 Å, Ge at 2.5 Å, which ranks 0.60 J/m² behind: contact potential −0.85 eV and work of separation 3.91 J/m², with a bare work function of 3.67 eV for ZrGe₂ and Ge–Fe nearest across (its joined cell's furthest atom, of Ge, moved 0.89 Å)"], "bonding": "shortest distance across 2.54 Å (Ge–Fe, the film's atom first); contacts within 1.17 times their covalent radii and 0.7 Å of both atoms' shortest: Ge–Fe 26.9 per nm² at 2.54 Å, Zr–Fe 26.9 per nm² at 3.13 Å", "structure": {"cell_A": [[2.727, 2.727, 0.0], [-2.727, 2.727, 0.0], [0.0, 0.0, 40.96]], "symbols": "Pt Fe Pt Fe Pt Fe Pt Fe Pt Fe Pt Fe Pt Fe Pt Fe Ge Zr Ge Ge Zr Ge Ge Zr Ge Ge Zr Ge", "substrate_atoms": 16, "positions_from_the_learned_potential_A": [[1.36, 1.36, 6.63], [0.0, 0.0, 8.48], [1.36, 1.36, 10.33], [0.0, 0.0, 12.19], [1.36, 1.36, 14.04], [0.0, 0.0, 15.9], [1.36, 1.36, 17.75], [0.0, 0.0, 19.61], [-1.36, 1.36, 6.63], [0.0, 2.73, 8.48], [-1.36, 1.36, 10.33], [0.0, 2.73, 12.19], [-1.36, 1.36, 14.04], [0.0, 2.73, 15.9], [-1.36, 1.36, 17.75], [0.0, 2.73, 19.61], [-0.01, 2.72, 34.33], [2.72, 2.72, 33.84], [-1.36, 4.08, 31.7], [-1.36, 1.36, 31.7], [-0.0, 2.72, 29.5], [0.0, 5.45, 28.8], [1.36, 4.08, 27.08], [-1.37, 4.08, 26.38], [-0.0, 5.45, 24.2], [-0.0, 2.72, 24.2], [1.36, 4.09, 22.04], [-1.36, 4.09, 21.2]], "relaxed_positions_A": [[1.36, 1.36, 6.63], [0.0, 0.0, 8.48], [1.36, 1.36, 10.33], [0.0, 0.0, 12.19], [1.36, 1.36, 14.04], [-0.0, -0.0, 15.9], [1.36, 1.36, 17.75], [-0.0, -0.01, 19.58], [-1.36, 1.36, 6.63], [0.0, 2.73, 8.48], [-1.36, 1.36, 10.33], [0.0, 2.73, 12.19], [-1.36, 1.36, 14.04], [-0.0, 2.73, 15.9], [-1.36, 1.36, 17.75], [-0.0, 2.72, 19.58], [-0.0, 2.72, 34.32], [2.72, 2.72, 33.83], [-1.36, 4.08, 31.69], [-1.36, 1.36, 31.69], [0.0, 2.72, 29.49], [0.0, 5.45, 28.79], [1.36, 4.08, 27.06], [-1.37, 4.08, 26.37], [-0.0, 5.45, 24.19], [-0.0, 2.72, 24.19], [1.36, 4.08, 22.04], [-1.37, 4.08, 21.23]], "largest_force_eV_per_A": 0.019}, "run_times": ["structure search with the learned potential PET-MAD and D3 (28 atoms): 78 s on 16 vCPUs (AMD EPYC).", "r²SCAN+rVV10 relaxation of a slab in our DFT code, 7 runs (12 to 28 atoms): 24 to 196 s each on 16 vCPUs (AMD EPYC, Intel Xeon).", "r²SCAN+rVV10 single point of a slab in our DFT code, 7 runs (12 to 28 atoms): 14 to 167 s each on 16 vCPUs (AMD EPYC, Intel Xeon)."]}